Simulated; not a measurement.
{"formula": "Ba20PtRu11O48", "space_group": "Pm", "property": "Mössbauer parameters", "of": {"nucleus": "99Ru"}, "method": {"name": "r²SCAN", "program": "dft", "known_error": "In our tests its isomer shifts missed 11 measured ones by 0.06 mm/s on average, of a range of 1.9."}, "notes": ["The parameters are for atoms at rest. Velocities are for the γ ray of 89.4 keV. The coupling is eQVzz, for the excited level's tabulated quadrupole moment Q of +231 mb (Stone, IAEA, INDC(NDS)-0833, 2021). A site's number counts its element's sites in the structure's order.", "The hyperfine field rests on the calculated magnetic order, leaves out its orbital and dipolar parts, which can be as large, and isn't given as a value. In our tests on two oxides, with parallel spins, it was 0.9 and 2.9 times the measured one.", "The isomer shift is against Ru metal, from the density at the nucleus by a straight line that is fitted to the measured shifts of 11 sites. Four of those are complex ions, which we calculated in salts of our own choice. We haven't compared this nucleus's calculated couplings with measured ones.", "Spin–orbit coupling is left out, which can move the gradients at and beside Pt. In our tests it moved some heavy elements' by next to nothing, and Bi's in Bi₂Se₃ by over half.", "The gradients are those of the magnetic state, whose order, uneven filling of the orbitals or slight distortion can give a site a gradient or an asymmetry that the structure's symmetry forbids.", "The gradient at Ru depends on how its open d shell is filled, which spin–orbit coupling, left out here, can change. In our tests on four salts of Fe with nearly degenerate d orbitals, the splittings were mostly 1.6 to 3 times too large.", "Where the asymmetry is near 1, the signs and Vzz's axis say little.", "The remaining notes are on the crystal's structure and ground state.", "The magnetic orders were compared without spin–orbit coupling, which is strong on Ru, and can change which is lowest.", "r²SCAN can choose the wrong magnetic order, or give one to a crystal that really has none."], "caution": "The crystal's structure or ground state is in some doubt; see the notes after the results.", "structure": {"cell": {"a": 10.907, "b": 5.917, "c": 19.783, "beta": 90.2}, "sites": [["Ba", "1a", 0, 0, 0], ["Ba", "1a", 0.016, 0, 0.3739], ["Ba", "1a", 0.153, 0, 0.5704], ["Ba", "1a", 0.1772, 0, 0.1674], ["Ba", "1a", 0.3127, 0, 0.7742], ["Ba", "1a", 0.5036, 0, 0.9857], ["Ba", "1a", 0.5175, 0, 0.6144], ["Ba", "1a", 0.6533, 0, 0.4185], ["Ba", "1a", 0.6741, 0, 0.8172], ["Ba", "1a", 0.8142, 0, 0.2115], ["Ba", "1b", 0.0876, 0.5, 0.7137], ["Ba", "1b", 0.2297, 0.5, 0.3167], ["Ba", "1b", 0.2448, 0.5, 0.9195], ["Ba", "1b", 0.3832, 0.5, 0.1109], ["Ba", "1b", 0.4006, 0.5, 0.4885], ["Ba", "1b", 0.5877, 0.5, 0.2708], ["Ba", "1b", 0.7275, 0.5, 0.6689], ["Ba", "1b", 0.7465, 0.5, 0.0656], ["Ba", "1b", 0.8832, 0.5, 0.8738], ["Ba", "1b", 0.8997, 0.5, 0.499], ["Pt", "1a", 0.4173, 0, 0.2979], ["Ru", "1a", 0.0058, 0, 0.8125], ["Ru", "1a", 0.3171, 0, 0.423], ["Ru", "1a", 0.5083, 0, 0.1694], ["Ru", "1a", 0.8208, 0, 0.5688], ["Ru", "1a", 0.915, 0, 0.6872], ["Ru", "1b", 0.0782, 0.5, 0.0693], ["Ru", "1b", 0.3947, 0.5, 0.6747], ["Ru", "1b", 0.4847, 0.5, 0.7993], ["Ru", "1b", 0.5794, 0.5, 0.9167], ["Ru", "1b", 0.8956, 0.5, 0.3128], ["Ru", "1b", 0.9851, 0.5, 0.1874], ["O", "1a", 0.089, 0, 0.7173], ["O", "1a", 0.2411, 0, 0.3271], ["O", "1a", 0.3933, 0, 0.0995], ["O", "1a", 0.42, 0, 0.4992], ["O", "1a", 0.5921, 0, 0.2645], ["O", "1a", 0.7387, 0, 0.6647], ["O", "1a", 0.894, 0, 0.8833], ["O", "1a", 0.9199, 0, 0.4906], ["O", "1b", 0.0098, 0.5, 0.3832], ["O", "1b", 0.1615, 0.5, 0.165], ["O", "1b", 0.3109, 0.5, 0.7695], ["O", "1b", 0.4807, 0.5, 0.9949], ["O", "1b", 0.5073, 0.5, 0.604], ["O", "1b", 0.6615, 0.5, 0.8212], ["O", "1b", 0.8114, 0.5, 0.2178], ["O", "1b", 0.9796, 0.5, 0.9905], ["O", "2c", 0.0085, 0.2721, 0.2594], ["O", "2c", 0.1053, 0.2327, 0.8451], ["O", "2c", 0.1829, 0.2686, 0.0388], ["O", "2c", 0.2142, 0.2311, 0.4531], ["O", "2c", 0.2954, 0.2676, 0.642], ["O", "2c", 0.395, 0.227, 0.2231], ["O", "2c", 0.4363, 0.2309, 0.3739], ["O", "2c", 0.4579, 0.2632, 0.8704], ["O", "2c", 0.5081, 0.2713, 0.7276], ["O", "2c", 0.6066, 0.2333, 0.137], ["O", "2c", 0.6852, 0.2688, 0.9467], ["O", "2c", 0.7162, 0.2315, 0.538], ["O", "2c", 0.7968, 0.2677, 0.3461], ["O", "2c", 0.8922, 0.2279, 0.7594], ["O", "2c", 0.9414, 0.237, 0.616], ["O", "2c", 0.9578, 0.2634, 0.1158]], "relaxed_in": "r²SCAN", "starting_structure": "a calculated one from the Materials Project"}, "values": {"sites": {"Ru1": {"isomer_shift_mm_per_s": 0.05, "quadrupole_coupling_mm_per_s": -0.26, "Vzz_1e21_V_per_m2": -3.3, "asymmetry": 0.41, "Vzz_axis": "at 52° to its shortest bond (to O)", "contact_hyperfine_field_T": null}, "Ru2": {"isomer_shift_mm_per_s": 0.04, "quadrupole_coupling_mm_per_s": 0.14, "Vzz_1e21_V_per_m2": 1.8, "asymmetry": 0.91, "Vzz_axis": "along b", "contact_hyperfine_field_T": null}, "Ru3": {"isomer_shift_mm_per_s": 0.05, "quadrupole_coupling_mm_per_s": -0.14, "Vzz_1e21_V_per_m2": -1.78, "asymmetry": 0.8, "Vzz_axis": "at 13° to its shortest bond (to O)", "contact_hyperfine_field_T": null}, "Ru4": {"isomer_shift_mm_per_s": -0.02, "quadrupole_coupling_mm_per_s": -0.55, "Vzz_1e21_V_per_m2": -7.09, "asymmetry": 0.17, "Vzz_axis": "at 57° to its shortest bond (to O)", "contact_hyperfine_field_T": null}, "Ru5": {"isomer_shift_mm_per_s": -0.11, "quadrupole_coupling_mm_per_s": -1.03, "Vzz_1e21_V_per_m2": -13.2, "asymmetry": 0.2, "Vzz_axis": "at 51° to its shortest bond (to O)", "contact_hyperfine_field_T": null}, "Ru6": {"isomer_shift_mm_per_s": -0.02, "quadrupole_coupling_mm_per_s": -0.57, "Vzz_1e21_V_per_m2": -7.33, "asymmetry": 0.18, "Vzz_axis": "at 57° to its shortest bond (to O)", "contact_hyperfine_field_T": null}, "Ru7": {"isomer_shift_mm_per_s": 0.05, "quadrupole_coupling_mm_per_s": -0.25, "Vzz_1e21_V_per_m2": -3.25, "asymmetry": 0.39, "Vzz_axis": "at 54° to its shortest bond (to O)", "contact_hyperfine_field_T": null}, "Ru8": {"isomer_shift_mm_per_s": -0.1, "quadrupole_coupling_mm_per_s": -0.97, "Vzz_1e21_V_per_m2": -12.5, "asymmetry": 0.22, "Vzz_axis": "at 51° to its shortest bond (to O)", "contact_hyperfine_field_T": null}, "Ru9": {"isomer_shift_mm_per_s": -0.02, "quadrupole_coupling_mm_per_s": -0.54, "Vzz_1e21_V_per_m2": -7.02, "asymmetry": 0.26, "Vzz_axis": "at 58° to its shortest bond (to O)", "contact_hyperfine_field_T": null}, "Ru10": {"isomer_shift_mm_per_s": 0.05, "quadrupole_coupling_mm_per_s": -0.26, "Vzz_1e21_V_per_m2": -3.33, "asymmetry": 0.47, "Vzz_axis": "at 50° to its shortest bond (to O)", "contact_hyperfine_field_T": null}, "Ru11": {"isomer_shift_mm_per_s": -0.11, "quadrupole_coupling_mm_per_s": -1.03, "Vzz_1e21_V_per_m2": -13.3, "asymmetry": 0.19, "Vzz_axis": "at 52° to its shortest bond (to O)", "contact_hyperfine_field_T": null}}, "mean_isomer_shift_mm_per_s": -0.01}, "ground_state": {"method": "r²SCAN", "program": "dft", "energy_above_hull_meV_per_atom": 0, "magnetic_order": "antiferromagnetic", "kind_of_order_is_decided_in_this_method": false}, "notes_on_the_results": {"notes": ["At Ru1 the calculation gives a contact hyperfine field of size 44.6 T.", "At Ru2 the calculation gives a contact hyperfine field of size 47.2 T.", "At Ru3 the calculation gives a contact hyperfine field of size 47.0 T.", "At Ru4 the calculation gives a contact hyperfine field of size 44.2 T.", "At Ru5 the calculation gives a contact hyperfine field of size 36.8 T.", "At Ru6 the calculation gives a contact hyperfine field of size 44.3 T.", "At Ru7 the calculation gives a contact hyperfine field of size 44.2 T.", "At Ru8 the calculation gives a contact hyperfine field of size 36.9 T.", "At Ru9 the calculation gives a contact hyperfine field of size 43.9 T.", "At Ru10 the calculation gives a contact hyperfine field of size 44.9 T.", "At Ru11 the calculation gives a contact hyperfine field of size 37.2 T.", "By Löwdin's projections, Ru11's d orbitals hold 6.19 electrons, and dxy + dx²−y² − (dxz + dyz)/2 − dz² is −0.29, with z along the axis of Vzz; Ru5's d orbitals hold 6.19 electrons, and dxy + dx²−y² − (dxz + dyz)/2 − dz² is −0.29, with z along the axis of Vzz; Ru8's d orbitals hold 6.19 electrons, and dxy + dx²−y² − (dxz + dyz)/2 − dz² is −0.29, with z along the axis of Vzz. These counts move charge from anions to cations, so they compare only between sites with like neighbours, and to about 0.03 electron. A positive imbalance makes Vzz more positive, but uneven p orbitals, which aren't counted, often outweigh it.", "The remaining notes are on the crystal's structure and ground state.", "The magnetic order is undecided, since the lowest states are too close to rank with confidence.", "Without a U, the gap in r²SCAN of a compound with moments on an open d shell can be several times too narrow."]}, "run_times": {"this_property": ["r²SCAN single point with electric field gradients (160 atoms, 20 k-points, spin-polarised): 30 min on 32 vCPUs (Intel Xeon).", "r²SCAN single point (160 atoms, 20 k-points, spin-polarised): 20 min on 32 vCPUs (AMD EPYC).", "Together these used 27 vCPU-hours."]}}